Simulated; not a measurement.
{"formula": "MgVNi14", "space_group": "P4/mmm", "property": "plasma frequency and Fermi velocity", "method": {"name": "r²SCAN", "program": "The DFT code and BoltzTraP2 26.3.1", "known_error": "In our tests on 28 metals, its plasma frequencies missed the measured ones by 13% in the median and were mostly too high, most of all in the magnets Fe and FeSn, at 1.7 and 2.6 times the measured."}, "notes": ["BoltzTraP2 interpolated the bands from 735 irreducible k-points. The sums over the Fermi surface are at 300 K, without spin–orbit coupling. The plasma frequency is Drude's, unscreened. All electrons are taken to have one mean free path λ, which isn't calculated. Correlations that make electrons heavier are left out.", "These are the figures of the magnetic order that is given, and can change much with that order.", "The remaining notes are on the crystal's structure and ground state.", "r²SCAN can give a metal moments that are too large, or that the real one lacks, and can choose the wrong order."], "values": {"plasma_frequency_eV": 3.35, "rms_fermi_velocity_1e5_m_per_s": 2.25, "resistivity_times_mean_free_path_1e-16_ohm_m2": 13.5, "lowest_plasma_frequency_eV": 2.71, "highest_plasma_frequency_eV": 3.62, "resistivity_times_mean_free_path_along_best_axis_1e-16_ohm_m2": 12.6, "resistivity_times_mean_free_path_along_worst_axis_1e-16_ohm_m2": 15.9, "spin_polarisation_of_current_percent": 36}, "structure": {"cell": {"a": 4.98, "c": 7.026}, "sites": [["Mg", "1a", 0, 0, 0], ["V", "1c", 0.5, 0.5, 0], ["Ni", "1b", 0, 0, 0.5], ["Ni", "1d", 0.5, 0.5, 0.5], ["Ni", "2e", 0, 0.5, 0.5], ["Ni", "2f", 0, 0.5, 0], ["Ni", "8r", 0.2539, 0.2539, 0.2559]], "relaxed_in": "r²SCAN", "starting_structure": "a calculated one from the Alexandria database"}, "ground_state": {"method": "r²SCAN", "program": "dft", "energy_above_hull_meV_per_atom": 39, "magnetic_order": "ferrimagnetic"}, "notes_on_the_results": {"notes": ["The plasma frequency is 3.62 eV in the ab plane and 2.71 along c, with a root mean square of 3.35.", "The resistivity times λ is 12.6 × 10⁻¹⁶ Ω m² in the ab plane and 15.9 along c, with a harmonic mean of 13.5.", "The mean plasma frequency is 2.76 eV for the majority spin and 1.90 eV for the minority spin, which add in squares. In these sums the two spins have 0.11 and 0.81 states per eV and atom, with root-mean-square velocities of 5.41 and 1.36 × 10⁵ m/s. With one relaxation time, the current's spin polarisation is 36%, in favour of the majority spin."]}, "run_times": {"this_property": ["r²SCAN single point with band energies, 13 runs (16 atoms, 1,210 k-points, spin-polarised): from 61 s (bands at 126 k-points) to 2.5 min (bands at 160 k-points) on 16 vCPUs (Intel Xeon), summing to 22 min.", "BoltzTraP2, band interpolation and Boltzmann transport, 4 runs (16 atoms, 25 bands): from 7 s (54 irreducible k-points) to 12 s (735 irreducible k-points) on 4 vCPUs (AMD EPYC), summing to 37 s.", "Together these used 6.0 vCPU-hours."]}}